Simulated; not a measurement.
{"formula": "ScZr2Ni", "space_group": "Cmcm", "property": "optical response and colour of a metal", "method": {"name": "r²SCAN", "program": "dft", "known_error": "In our tests on 21 metals, its reflectance near 633 nm missed the measured one by 4 percentage points in the median, but by 19 to 28 in copper, TiN and AuAl₂, and in an earlier test by 38 in VN."}, "notes": ["The spectrum is that of independent particles, without local fields or spin–orbit coupling. The free electrons' damping isn't calculated, but taken as 0.1 eV. The transitions between bands are smeared by 0.1 eV, and their lifetimes, which would smooth peaks and dips, are left out.", "A reflectance is a flat surface's at normal incidence, and the colour is that of its mirror reflection in daylight. They and ε are means over polarisations. The film is free-standing and has that mean ε, and the sunlight is AM1.5G. The sphere is far smaller than the wavelength, and a value for a range is a mean over photon energy.", "The lowest plasmon is taken as the first energy at which ε₁ rises through zero with an ε₂ under 2, or under 5 if that zero is sharp. The strongest peak of energy loss can lie far higher. Over 8 eV ε₁ often grazes zero, so the plasmon can be many eV wide, and another zero could have counted. Its energy hasn't been tested against measurement."], "structure": {"cell": {"a": 3.239, "b": 10.584, "c": 9.285}, "sites": [["Sc", "4c", 0, 0.0788, 0.25], ["Zr", "8f", 0, 0.3657, 0.0525], ["Ni", "4c", 0, 0.7773, 0.25]], "relaxed_in": "r²SCAN", "starting_structure": "a calculated one from the Alexandria database"}, "values": {"unscreened_plasma_energy_of_free_electrons_eV": 2.82, "least_unscreened_plasma_energy_over_polarisations_eV": 2.5, "polarisation_of_plasmon_and_onset": "along b", "lowest_plasmon_eV": 15.49, "interband_onset_eV": null, "reflectance_percent": {"450 nm": 56, "550 nm": 61, "633 nm": 59, "650 nm": 60}, "permittivity_at_633_nm": {"ε1": -3.2, "ε2": 25}, "interband_ε2": {"0.5 eV": 72, "0.75 eV": 61, "1 eV": 38, "1.25 eV": 37, "1.5 eV": 35, "2 eV": 24, "3 eV": 14, "5 eV": 7.8}, "plasmonic_quality_−ε1/ε2_at_633_nm": 0.13, "colour_CIELAB": {"L*": 82, "a*": -1, "b*": 3, "C*": 4}, "sunlight_absorbed_by_an_opaque_piece_percent": 39, "daylight_through_a_10_nm_film_percent": 19, "width_of_hyperbolic_range_eV": 0.0, "absorption_of_a_small_sphere_in_water_um2_per_um3": {"400 to 700 nm": 15, "700 to 1350 nm": 4.1}, "mean_interband_ε2_from_800_to_2500_nm": 47}, "ground_state": {"method": "r²SCAN", "program": "dft", "energy_above_hull_meV_per_atom": 52, "magnetic_order": "none"}, "notes_on_the_results": {"notes": ["The free electrons' plasma energy is 2.82 eV (2.8 along a, 3.1 along b and 2.5 along c). The plasmon is given for light polarised along b, where the crystal conducts best. That polarisation's ε₁ first rises through zero at 0.51 eV, but with an ε₂ of 79 that is too damped to count as a plasmon. The lowest zero that is sharp, or has little loss, is the plasmon at 15.49 eV.", "For light polarised along b, the ε₂ of the transitions between bands is already over 1 at 0.3 eV, the lowest energy that is looked at, so no onset is given. A clear window, in which it stays under 1 just above the plasmon, is looked for only where the plasmon lies under 5 eV.", "At 633 nm, by axis, ε is −5.4 + 25i along a, 0.50 + 23i along b and −4.9 + 26i along c. Depending on the polarisation, it reflects 61% along a, 55% along b and 62% along c, a contrast of 6 points by the unrounded values.", "The absorption of a small sphere of it in water has no strong, clear peak between 0.5 and 5 eV, but rises to 68 μm² per μm³ by 5 eV. The sphere's plasmon needs ε₁ near −3.5 and a small ε₂.", "From 1.29 eV to 1.59 eV, ε₁ is negative for one polarisation and positive for another, and that is the widest of several such stretches. But to count as hyperbolic it has to be larger in size than ε₂ in both, and no such range is 0.05 eV wide. Within that stretch it comes nearest at 1.51 eV, where ε is 4.4 + 40i along a, −3.8 + 33i along b and −2.7 + 33i along c."]}, "run_times": {"this_property": ["r²SCAN single point with independent-particle optics (8 atoms, 432 k-points, 87 empty bands): 18 min on 4 vCPUs (AMD EPYC)."]}}